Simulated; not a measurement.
{"formula": "KPdHfF7", "space_group": "Pnna", "property": "orbital make-up of the electronic states", "method": {"name": "r²SCAN, with Löwdin's projections of the states", "program": "our DFT code", "known_error": "In our tests on 61 crystals, our DFT code and VASP agreed within 0.05 eV on a centre and 1 point on a share nine times in ten, but another choice of orbitals often changes a share by 10 to 60% of itself, and typically moves a centre by 0.1 eV, or by 0.3 for an early metal's d and 0.7 for a metal's p."}, "notes": ["Our DFT code projects the states on free atoms' orbitals, made orthogonal by Löwdin's method, and our own script averages over energy, so counts and shares are approximate.", "A shell's centre is the mean energy of the middle 80% of its filled states, over all its element's atoms, and its marks are the means around their 10% and 90% points. Its count includes its share of the bonds, so a formally empty shell has one too.", "What a shell has below the lowest energy that is counted, as in the 2s bands of N, O and F, is left out, so its count can be short.", "Energies are from the valence-band top, and states are counted down to −12 eV, or −17 for K 3p. A shell may have gaps between its marks, so its centre is a mean and needn't be a level. Weight in a distant band can pull a mark far out, and the centre too.", "The shares of the highest filled and the lowest empty state are means over any states that are degenerate with them. Those within 0.3 eV can differ, since a flatter band nearby can outweigh that state.", "The rest of the states lies in shells that aren't named, such as most elements' outer s, or in no orbital, as between the atoms. Most metals' empty p shells aren't projected on, so their neighbours' counts and shares take in part of that weight.", "These states are calculated without spin–orbit coupling, which would split Hf 5d.", "The remaining notes are on the crystal's structure and ground state.", "r²SCAN can choose the wrong magnetic order, or give one to a crystal that really has none."], "caution": "The crystal's structure or ground state is in some doubt; see the notes after the results.", "structure": {"cell": {"a": 11.438, "b": 7.937, "c": 6.317}, "sites": [["K", "4c", 0.25, 0, 0.2277], ["Pd", "4d", 0.598, 0.25, 0.25], ["Hf", "4d", 0.9064, 0.25, 0.25], ["F", "4d", 0.0806, 0.25, 0.25], ["F", "8e", 0.0472, 0.6731, 0.0523], ["F", "8e", 0.1063, 0.5121, 0.639], ["F", "8e", 0.2455, 0.7035, 0.9343]], "relaxed_in": "r²SCAN", "starting_structure": "a calculated one from the Materials Project"}, "values": {"filled_shells": {"K 3p": {"electrons_per_atom": 6.0, "centre_eV": -10.97, "lower_mark_eV": -11.0, "upper_mark_eV": -10.9}, "Pd 4d": {"electrons_per_atom": 8.3, "centre_eV": -1.45, "lower_mark_eV": -4.9, "upper_mark_eV": -0.3}, "Hf 5d": {"electrons_per_atom": 1.4, "centre_eV": -4.61, "lower_mark_eV": -5.7, "upper_mark_eV": -2.9}, "F 2p": {"electrons_per_atom": 5.6, "centre_eV": -3.58, "lower_mark_eV": -5.2, "upper_mark_eV": -2.0}}, "shares_within_0.3_eV_of_the_valence_band_top_percent": {"Pd 4d": 54, "F 2p": 42, "Hf 5d": 1, "the rest": 3}, "shares_within_0.3_eV_of_the_conduction_band_bottom_percent": {"Pd 4d": 76, "F 2p": 18, "Hf 5d": 2, "the rest": 4}, "shares_of_the_highest_filled_state_percent": {"Pd 4d": 52, "F 2p": 44, "the rest": 3}, "shares_of_the_lowest_empty_state_percent": {"Pd 4d": 78, "F 2p": 15, "Hf 5d": 3, "the rest": 5}}, "ground_state": {"method": "r²SCAN", "program": "our DFT code", "energy_above_hull_meV_per_atom": 16, "magnetic_order": "antiferromagnetic"}, "notes_on_the_results": {"notes": ["The highest energy at which K 3p holds most of the states is −10.90 eV, with no empty range between that and the next filled states.", "The remaining notes are on the crystal's structure and ground state.", "Without a U, the gap in r²SCAN of a compound with moments on an open d shell can be several times too narrow."]}, "run_times": {"this_property": ["Our DFT code, r²SCAN single point with density of states (80 atoms, 36 k-points, 180-point k-mesh for the density of states, spin-polarised): 23 min on 16 vCPUs (AMD EPYC)."]}}